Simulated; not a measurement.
{"subject": "Segregation of Ti in place of Si to the coincidence interface of Si-terminated CoSi2(111) with N-terminated WC-type TaN(0001)", "series": ["Guests in place of Si at the coincidence interface of Si-terminated CoSi2(111) with N-terminated WC-type TaN(0001), in which the guest changes", "Ti in place of Si at the interfaces of CoSi2 (fluorite), in which the other material or the faces that meet changes"], "method": "Plane-wave PAW r²SCAN, at a cutoff of 510 eV, with no spin–orbit coupling, zero-point energy or entropy. The periodic cell has 189 sites and one guest for every 0.86 nm² of the interface, 9.9 Å from its images. Its size is fixed, and its second interface, whose atoms are held, is 15.2 Å away across the CoSi2. The learned potential PET-MAD proposed forms at the interface from 83 starts. r²SCAN relaxed 8 of those forms, mostly the likeliest to be lowest. The perfect crystal, in a cell of 96 sites, was searched likewise. Throughout, the perfect crystal included, the guest replaces one Si atom. It may prefer another sort of site, which isn't compared here. A guest beside a vacancy wasn't tried, and a large one may lie lower there. Nor was it tried on the sites of the TaN or inside that, where it may lie lower. Relaxations ran to 0.015 eV/Å, looser than the program's default, on 4 k-points with a Gaussian smearing of 0.25 eV. Each energy is a single point on 28 k-points, at a smearing of 0.15 eV, with a search for lower electronic states, extrapolated to no smearing. In those the program solves a few k-points and interpolates to the rest, which isn't its default, and the search's trials take a coarser mesh. The other cells' meshes are about as dense. The other methods are such single points on r²SCAN's lowest structures, scaled to their own volume of CoSi2: PBEsol (480 eV, lengths × 0.9993) and RPBE (480 eV, lengths × 1.0144). Neighbours are an element's atoms up to 1.25 times as far as its nearest. A segregation energy is a form's energy less that of the guest's lowest form in the perfect crystal, so a negative one means that the interface binds it. Whether the guest would dissolve or precipitate isn't tested.", "known_errors": "In our tests on 6 cases at interfaces, twice the area moved the lowest segregation energy by 0.04 eV on average (8% of the mean size, and at most 0.11 eV), and the change in the work of separation by 0.07 eV on average (8% of the mean size, and at most 0.18 eV). Harder searches on other potentials found a form over 0.05 eV lower, in the bulk or at the interface, in none of 20 random cases, and on the faces in 4 of 20. None of those tests had a compound wire or SiO2. ", "lab_check": "Too few measurements could be compared to pass or fail our segregation energies at interfaces. Against the only one, a loosely measured enthalpy at Al's interface with Al₂O₃, r²SCAN bound the guest too weakly, by 57% of the measured size.", "clean_interface": {"method": "r²SCAN", "surface_cells_of_wire_and_partner": [7, 12], "angle_between_their_shortest_lattice_vectors_deg": 10.9, "wire_strain_percent": 0, "partner_principal_strains_percent": [-2.2, -2.2], "wire_thickness_A": 15.2, "partner_thickness_A": 9.9, "wire_atoms_in_a_full_layer": 21, "wire_atoms_added_at_the_interface": 0, "wires_outer_layers": [{"atoms": 21, "spacing_from_the_partners_first_layer_A": 2.14}], "pairs_across_the_interface": {"Co-N": {"shortest_A": 2.03, "within_2.36_A": {"pairs_per_nm2": 7.0, "mean_A": 2.12}}, "Co-Ta": {"shortest_A": 3.08, "within_3.55_A": {"pairs_per_nm2": 3.5, "mean_A": 3.29}}, "Si-N": {"shortest_A": 1.7, "within_2.18_A": {"pairs_per_nm2": 14.0, "mean_A": 1.8}}, "Si-Ta": {"shortest_A": 2.53, "within_3.37_A": {"pairs_per_nm2": 12.8, "mean_A": 3.0}}}, "a_layer_of_the_wire": "It has 3 planes, over which its values are means. The outermost plane is 1.38 Å from the partner's first layer.", "work_of_parting_one_layer_within_the_wire_J_m2": 3.07, "found_by": "learned potentials' searches over translations and the number of the wire's formula units, with the lowest forms relaxed in r²SCAN. The orientation and termination were chosen, and the interface was kept sharp."}, "in_the_perfect_crystal": [{"form": "in place of Si", "r²SCAN": {"site_without_the_guest": {"neighbours": "4 Co at a mean 2.30 Å and 6 Si at a mean 2.66 Å", "Voronoi_volume_A3": 13.5}, "guest_to_neighbours_A": {"Co": [2.34, 2.35, 2.35, 2.35], "Si": [2.69, 2.69, 2.69, 2.69, 2.69, 2.69]}, "guest_Voronoi_volume_A3": 14.1, "largest_move_of_the_host_A": 0.05, "guest_Bader_charge_e": 1.43}}], "at_the_interface": [{"form": "in place of Si, 0.3 Å from the plane (the tightest site)", "such_places_per_nm2": 1.17, "r²SCAN": {"site_without_the_guest": {"neighbours": "3 N at a mean 1.81 Å and 2 Co at a mean 2.28 Å", "Voronoi_volume_A3": 9.5}, "guest_to_neighbours_A": {"N": [1.87, 1.95, 1.99], "Co": [2.37, 2.44, 2.74]}, "guest_Voronoi_volume_A3": 10.6, "largest_move_of_the_host_A": 0.16, "guest_Bader_charge_e": 1.72, "segregation_energy_eV": -2.11}}, {"form": "in place of Si, 0.6 Å from the plane", "such_places_per_nm2": 1.17, "r²SCAN": {"site_without_the_guest": {"neighbours": "2 N at a mean 1.79 Å and 3 Co at a mean 2.33 Å", "Voronoi_volume_A3": 10.1}, "guest_off_that_site_A": 0.42, "guest_to_neighbours_A": {"N": [1.91, 1.91, 2.1], "Co": [2.44, 2.54, 2.6]}, "guest_Voronoi_volume_A3": 11.0, "largest_move_of_the_host_A": 0.46, "guest_Bader_charge_e": 1.73, "segregation_energy_eV": -2.09}}, {"form": "in place of Si, 0.4 Å from the plane", "such_places_per_nm2": 1.17, "r²SCAN": {"site_without_the_guest": {"neighbours": "1 N at a mean 1.72 Å and 3 Co at a mean 2.30 Å", "Voronoi_volume_A3": 11.5}, "guest_off_that_site_A": 1.02, "guest_to_neighbours_A": {"N": [1.9, 1.97, 2.09], "Co": [2.38, 2.46, 2.55]}, "guest_Voronoi_volume_A3": 11.1, "largest_move_of_the_host_A": 0.75, "guest_Bader_charge_e": 1.73, "segregation_energy_eV": -1.96}}, {"form": "in place of Si, 0.3 Å from the plane", "such_places_per_nm2": 1.17, "r²SCAN": {"site_without_the_guest": {"neighbours": "3 N at a mean 1.89 Å and 3 Co at a mean 2.46 Å", "Voronoi_volume_A3": 10.0}, "guest_to_neighbours_A": {"N": [1.93, 2.0, 2.1], "Co": [2.45, 2.51, 2.53], "Ta": [2.63]}, "guest_Voronoi_volume_A3": 10.9, "largest_move_of_the_host_A": 0.15, "guest_Bader_charge_e": 1.73, "segregation_energy_eV": -1.5}}, {"form": "in place of Si, 0.6 Å from the plane", "such_places_per_nm2": 1.17, "r²SCAN": {"site_without_the_guest": {"neighbours": "1 N at a mean 1.71 Å and 3 Co at a mean 2.29 Å", "Voronoi_volume_A3": 11.7}, "guest_off_that_site_A": 0.95, "guest_to_neighbours_A": {"N": [1.9, 2.05], "Co": [2.5, 2.61, 2.75]}, "guest_Voronoi_volume_A3": 11.8, "largest_move_of_the_host_A": 1.11, "guest_Bader_charge_e": 1.74, "segregation_energy_eV": -1.02}}, {"form": "in place of Si, 0.4 Å from the plane", "such_places_per_nm2": 1.17, "r²SCAN": {"site_without_the_guest": {"neighbours": "1 N at a mean 1.73 Å and 3 Co at a mean 2.38 Å", "Voronoi_volume_A3": 12.4}, "guest_off_that_site_A": 1.08, "guest_to_neighbours_A": {"N": [1.87, 1.93], "Co": [2.4, 2.53, 2.9]}, "guest_Voronoi_volume_A3": 11.6, "largest_move_of_the_host_A": 0.66, "guest_Bader_charge_e": 1.75, "segregation_energy_eV": -0.99}}, {"form": "in place of Si, 2.1 Å from the plane (the roomiest site)", "such_places_per_nm2": 1.17, "r²SCAN": {"site_without_the_guest": {"neighbours": "4 Co at a mean 2.36 Å, 6 Si at a mean 2.74 Å and 3 N at a mean 3.32 Å", "Voronoi_volume_A3": 13.8}, "guest_to_neighbours_A": {"N": [2.06], "Co": [2.39, 2.41, 2.48, 2.49], "Si": [2.67, 2.7, 2.71, 2.83, 2.85, 3.1]}, "guest_Voronoi_volume_A3": 13.7, "largest_move_of_the_host_A": 0.82, "guest_Bader_charge_e": 1.53, "segregation_energy_eV": -0.51}}], "lowest_form": {"segregation_energy_eV": {"r²SCAN": -2.11, "PBEsol": -2.08, "RPBE": -2.02}, "agreement": "The methods agree on the sign. In r²SCAN, PBEsol and RPBE the interface binds the guest. They span 0.09 eV, or 4% of the largest."}, "cohesion": {"method": "The cell is parted between its two materials by 13 Å of vacuum, with a dipole correction, and relaxed. The change in the work of separation is the guest's energy on the faces less that in its lowest form at the interface (Rice and Wang's measure), so a positive one strengthens it and a negative one embrittles it. This is ideal brittle parting, with no plasticity, and it matters only as far as the guest gathers there. r²SCAN relaxed 4 of the potential's forms on the faces. The two materials stay joined at the cell's second interface.", "lab_check": "This sort missed its lab check, of the sign of a guest's effect on adhesion. With the guest in the lowest form that counted on either face, r²SCAN (in some cases r²SCAN+rVV10) had the right sign in 12 of 13 cases where it lowers a measured adhesion, and in 6 of 11 where it raises one (3 of 11 before we found values on oxides' faces unsound, and stopped counting them). With the guest kept on the wire's face those were 9 of 13 and 9 of 11. Most of the measurements are loose, and a bare face can be far more reactive than a real one.", "doubts": ["Some of these results are doubtful; see the notes after them."], "with_the_guest_on_the_face_of_the_wire": {"form": "in place of Si, 2.9 Å beneath the outermost plane of the face of CoSi2", "r²SCAN": {"site_without_the_guest": {"neighbours": "4 Co at a mean 2.31 Å and 6 Si at a mean 2.65 Å", "Voronoi_volume_A3": 13.5}, "guest_to_neighbours_A": {"Co": [2.33, 2.36, 2.36, 2.37], "Si": [2.67, 2.67, 2.67, 2.71, 2.71, 2.72]}, "guest_Voronoi_volume_A3": 14.1, "largest_move_of_the_host_A": 0.11, "guest_Bader_charge_e": 1.43, "change_in_work_function_eV": -0.01, "segregation_energy_eV": -0.29}, "change_in_work_of_separation_eV_per_guest": {"r²SCAN": 1.82, "PBEsol": 1.84, "RPBE": 1.8}}, "with_the_guest_on_the_face_of_the_other_material": {"form": "1.1 Å beyond the outermost plane of the face of TaN, with one Si site left empty on the other face", "r²SCAN": {"site_without_the_guest": {"neighbours": "3 Co at a mean 2.27 Å and 3 Si at a mean 2.60 Å"}, "guest_to_neighbours_A": {"N": [1.85, 1.85, 1.85]}, "largest_move_of_the_host_A": 0.18, "guest_Bader_charge_e": 1.86, "change_in_work_function_eV": -2.1}}, "notes_on_the_results": {"doubts": ["The clean CoSi2 parts more easily within itself, so this isn't where the joint would break, and its own atoms may also gain by staying on the other face.", "So its faces are metastable, and the value of a guest that disturbs them is unsure by up to about 1.6 eV."]}}, "structure": {"about": "The lowest form at the interface, relaxed in r²SCAN, in Å, from the guest outwards. The interface is normal to z.", "cell": [[9.396, 3.255, 0.0], [-7.517, 6.51, 0.0], [-0.775, 0.227, 25.058]], "atoms": "Ti 0.00 0.00 0.00; N 1.48 0.49 1.03; N -1.39 0.99 0.93; N -0.38 -1.73 0.91; Co -0.04 -2.09 -1.10; Co -1.73 1.33 -1.09; Si -1.65 -0.74 -2.04; Co 2.29 1.35 -0.65; Si 1.91 -0.65 -1.85; Si 0.32 2.13 -1.75; Ta 0.18 1.54 2.34; Ta 1.15 -1.23 2.31; Ta -1.70 -0.67 2.25; N 0.55 3.17 1.13; N 2.39 -2.34 1.04; Si 2.13 -2.73 -0.61; Si -3.53 0.24 -0.26; N -3.27 -1.15 0.86; Si 0.23 -1.84 -3.43; Ta 3.00 0.95 2.31; Si -1.81 -3.49 -0.56; Ta -2.64 2.03 2.26; Si -1.63 1.46 -3.40; N 1.43 0.41 3.80; Si 1.77 3.68 -0.06; Co -3.43 -1.93 -1.18; Ta -0.71 -3.36 2.27; N -1.39 0.96 3.77; Si -1.88 3.63 -0.67; N -0.43 -1.75 3.75; N 3.13 2.58 0.99; Si 4.14 0.02 -0.65; Si 2.21 1.48 -3.32; N 4.27 -0.17 1.04; N -2.26 3.70 1.01; N -4.24 1.39 0.91; Co -1.58 -0.66 -4.27; Si 0.21 -4.14 -2.01; Co 0.18 4.33 -1.66; Co 3.85 -1.88 -1.82; Si -3.58 2.35 -1.86; Co 2.16 -0.68 -4.09; Co 0.31 2.57 -4.01; Ta 2.06 3.65 2.46; Ta -0.74 4.23 2.32; Ta 3.95 -1.78 2.30; N 0.49 3.13 3.85; Si 0.30 0.43 -4.97; N 2.38 -2.33 3.77; Ta -4.57 -0.17 2.29; N -3.26 -1.22 3.76; Si -3.46 -1.78 -3.49; Ta 0.18 1.50 5.24; Ta 1.13 -1.23 5.21; Ta -1.69 -0.67 5.18; N 3.32 2.56 3.83; N 4.27 -0.14 3.77; Si -5.37 -0.76 -1.80; Co -5.47 1.53 -0.82; N -2.32 3.66 3.78; N -4.20 1.48 3.77; Co 0.36 -3.95 -4.29; Si 4.16 -1.67 -3.92; Si -1.51 -2.79 -5.11; Co -3.51 2.62 -4.12; Si -3.48 0.43 -4.96; Ta 3.01 0.94 5.22; Si 2.16 -2.82 -5.06; Ta -2.63 2.04 5.21; Ta -0.75 -3.39 5.19; Ta 5.84 0.44 2.27; Si 5.88 -0.80 -2.19; Si -1.55 3.60 -5.05; Ta -5.45 2.52 2.28; Si 4.03 0.49 -5.05; Si -5.39 1.46 -3.34; Si 2.19 3.62 -5.00; Ta 2.07 3.66 5.27; Ta -0.76 4.21 5.24; Ta 3.94 -1.77 5.22; Si -1.57 -0.65 -6.56; Co -5.36 -0.67 -4.10; N 1.43 0.40 6.66; N -0.44 -1.76 6.60; N -1.37 0.97 6.64; Si 2.19 -0.65 -6.49; Ta -4.50 -0.14 5.22; Si 0.32 2.58 -6.46; N 7.11 -0.65 1.04; Co 0.33 0.44 -7.27; N -7.04 1.86 0.97; N 0.50 3.13 6.69; N 2.37 -2.32 6.67; N -3.25 -1.22 6.63; Co 5.99 -0.61 -4.46; Si 0.33 -3.90 -6.59; Si -3.45 2.60 -6.50; Ta 5.82 0.41 5.19; N 3.34 2.57 6.67; N 4.26 -0.15 6.64; N -2.32 3.67 6.68; Ta -5.44 2.57 5.23; N -4.19 1.48 6.67; Co -3.47 0.43 -7.25; Co -1.53 -2.81 -7.39; N 7.09 -0.66 3.76; Co 2.22 -2.79 -7.34; N -7.00 2.05 3.81; Ta -1.67 -0.65 8.04; Ta 0.23 1.52 8.16; Ta 1.10 -1.23 8.15; Si 0.34 -1.71 -8.13; Si -1.56 1.49 -8.04; Co -1.55 3.66 -7.32; Co 4.06 0.42 -7.32; Co 2.17 3.67 -7.27; Si -5.34 -0.66 -6.49; Si 2.20 1.52 -8.07; Ta 3.01 0.94 8.08; Ta -0.74 -3.42 8.05; Ta -2.62 2.04 8.15; Si 7.83 -1.68 -3.77; Si -3.45 -1.73 -8.07; Si 5.98 -0.64 -6.70; Ta 2.08 3.63 8.16; Ta 3.91 -1.77 8.16; Ta -0.75 4.25 8.17; Si 4.09 -1.74 -8.15; Ta -4.48 -0.18 8.16; N -0.52 -1.80 9.32; N -1.33 0.94 9.38; Si 0.36 0.44 -9.59; N 1.51 0.39 9.49; N 7.07 -0.67 6.63; Si -5.34 1.51 -8.02; N -7.01 2.02 6.65; Ta 5.79 0.42 8.11; N 2.31 -2.37 9.42; N -3.11 -1.22 9.48; N 0.50 3.18 9.56; Ta -5.47 2.53 8.16; Si -3.44 0.39 -9.53; Si -1.54 -2.79 -9.66; Si 2.18 -2.76 -9.62; N -2.33 3.68 9.42; N -4.18 1.46 9.41; N 3.35 2.49 9.53; Si -1.51 3.71 -9.61; N 4.25 -0.10 9.51; N -2.34 -3.81 9.43; Si 4.08 0.41 -9.61; Si 2.17 3.69 -9.58; Co -1.52 1.49 -10.34; Co 0.33 -1.69 -10.48; Co 2.23 1.53 -10.37; Si -1.90 -2.33 10.31; Si -0.70 0.76 10.96; Co -3.46 -1.75 -10.37; Si 3.17 0.86 10.59; Si -1.58 -0.66 -11.19; Si 1.69 -2.46 11.03; Si 7.85 -1.74 -8.12; Si 0.36 2.63 -11.13; Co 4.11 -1.74 -10.54; Si 2.19 -0.59 -11.25; Co 1.35 -0.15 11.42; Si 1.54 4.06 10.74; Si -3.45 2.53 -10.78; Co -5.36 1.52 -10.30; Co -2.58 -0.49 11.55; Si 0.35 -3.86 -11.21; Si -4.19 1.09 11.07; Si -2.31 3.94 11.11; Co -0.33 2.88 11.66; N -7.13 2.01 9.52; Co -0.24 -3.59 11.56; Si -5.31 -0.61 -11.15; Si -0.46 -1.41 12.29; Co 5.20 -0.26 11.37; Si 1.52 1.90 12.44; Si 3.32 -1.16 12.28; Si 6.02 -0.63 -11.25; Si -2.27 1.79 12.46; Co -6.01 -0.34 11.51; Co 7.86 -1.70 -10.46; Co -4.12 3.10 12.17; Si -4.30 -1.51 12.48; Si -6.02 1.80 12.48; Si 7.14 -1.38 12.30"}, "run_times": ["relaxations with the learned potential PET-MAD, which propose the guest's sites, 3 runs (96 to 189 atoms): 52 to 832 s each on 16 vCPUs (AMD EPYC, Intel Xeon).", "r²SCAN relaxation, 19 runs (96 to 189 atoms): 70 to 2,974 s each on 8 vCPUs (AMD EPYC, AMD EPYC 9755, Intel Xeon).", "r²SCAN single point, with a search for lower electronic states, in the DFT code, 2 runs (96 atoms): 477 to 565 s each on 8 vCPUs (AMD EPYC).", "PBEsol stresses of the perfect crystal, for its lattice, in the DFT code (3 atoms): 6 s on 16 vCPUs (AMD EPYC).", "PBEsol single point, with a search for lower electronic states, in the DFT code, 2 runs (96 atoms): 275 to 287 s each on 8 vCPUs (AMD EPYC, Intel Xeon).", "RPBE stresses of the perfect crystal, for its lattice, in the DFT code (3 atoms): 6 s on 16 vCPUs (AMD EPYC).", "RPBE single point, with a search for lower electronic states, in the DFT code, 2 runs (96 atoms): 215 to 225 s each on 8 vCPUs (AMD EPYC).", "r²SCAN single point, with a search for lower electronic states, in the DFT code (189 atoms): 3,521 s on 16 vCPUs (Intel Xeon).", "r²SCAN single point, with a search for lower electronic states, in the DFT code, 9 runs (189 atoms): 71 to 288 s each on one H100.", "PBEsol single point, with a search for lower electronic states, in the DFT code, 3 runs (189 atoms): 30 to 63 s each on one H100.", "PBEsol single point, with a search for lower electronic states, in the DFT code, 2 runs (189 atoms): 30 to 63 s each on one H200.", "RPBE single point, with a search for lower electronic states, in the DFT code, 3 runs (189 atoms): 29 to 88 s each on one H100.", "RPBE single point, with a search for lower electronic states, in the DFT code, 2 runs (189 atoms): 41 to 115 s each on one H200.", "r²SCAN relaxation (189 atoms): 17 s on one H200.", "r²SCAN relaxation, 5 runs (189 atoms): 18 to 24 s each on one H100.", "r²SCAN single point, with a search for lower electronic states, in the DFT code (189 atoms): 285 s on one H200."]}